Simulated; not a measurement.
{"formula": "Pt2Zn4GaAl", "space_group": "P-6m2", "property": "orbital make-up of the electronic states", "method": {"name": "r²SCAN, with Löwdin's projections of the states", "program": "our DFT code", "known_error": "In our tests on 61 crystals, our DFT code and VASP agreed within 0.05 eV on a centre and 1 point on a share nine times in ten, but another choice of orbitals often changes a share by 10 to 60% of itself, and typically moves a centre by 0.1 eV, or by 0.3 for an early metal's d and 0.7 for a metal's p."}, "notes": ["Our DFT code projects the states on free atoms' orbitals, made orthogonal by Löwdin's method, and our own script averages over energy, so counts and shares are approximate.", "A shell's centre is the mean energy of the middle 80% of its filled states, over all its element's atoms, and its marks are the means around their 10% and 90% points. Its count includes its share of the bonds, so a formally empty shell has one too.", "In our tests against measurement (in arXiv:1505.05245 and arXiv:2007.11150), r²SCAN put the d states of Zn and Cd 1.6 to 3.2 eV too high.", "Energies are from the Fermi level, and states are counted down to −12 eV, or −17 for Zn 3d, Ga 4s, Ga 4p and Al 3p. A shell may have gaps between its marks, so its centre is a mean and needn't be a level. Weight in a distant band can pull a mark far out, and the centre too.", "Densities of states are of both spins, and are converged to about 5%, except beside narrow peaks and in dips. Those at the Fermi level are averaged over about 0.1 eV, so beside a steep edge they take in its tail.", "The rest of the states lies in shells that aren't named, such as most elements' outer s, or in no orbital, as between the atoms. Most metals' empty p shells aren't projected on, so their neighbours' counts and shares take in part of that weight.", "These states are calculated without spin–orbit coupling, which would split Pt 5d."], "values": {"filled_shells": {"Pt 5d": {"electrons_per_atom": 9.2, "centre_eV": -4.21, "lower_mark_eV": -6.3, "upper_mark_eV": -2.6}, "Zn 3d": {"electrons_per_atom": 10.0, "centre_eV": -7.56, "lower_mark_eV": -8.0, "upper_mark_eV": -6.9}, "Ga 4s": {"electrons_per_atom": 1.4, "centre_eV": -7.06, "lower_mark_eV": -10.0, "upper_mark_eV": -1.7}, "Ga 4p": {"electrons_per_atom": 2.8, "centre_eV": -3.97, "lower_mark_eV": -8.1, "upper_mark_eV": -0.6}, "Al 3p": {"electrons_per_atom": 2.8, "centre_eV": -3.98, "lower_mark_eV": -8.2, "upper_mark_eV": -0.6}}, "states_at_the_fermi_level_per_eV_per_atom": 0.21, "mean_states_per_eV_per_atom_in_ranges_from_the_fermi_level": {"−1.5 to 0 eV": 0.33, "−0.3 to 0 eV": 0.25, "0 to 0.3 eV": 0.19, "0 to 1.5 eV": 0.15}, "shares_at_the_fermi_level_percent": {"Ga 4p": 24, "Al 3p": 23, "Pt 5d": 14, "Ga 4s": 3, "Zn 3d": 2, "the rest": 34}, "states_at_the_fermi_level_per_eV_per_atom_of_its_element": {"Pt 5d": 0.11, "Zn 3d": 0.007, "Ga 4s": 0.051, "Ga 4p": 0.39, "Al 3p": 0.39}}, "structure": {"cell": {"a": 4.231, "c": 8.018}, "sites": [["Pt", "1a", 0, 0, 0], ["Pt", "1d", "1/3", "2/3", 0.5], ["Zn", "2g", 0, 0, 0.3275], ["Zn", "2h", "1/3", "2/3", 0.1756], ["Ga", "1e", "2/3", "1/3", 0], ["Al", "1f", "2/3", "1/3", 0.5]], "relaxed_in": "r²SCAN", "starting_structure": "a calculated one from the Open Quantum Materials Database"}, "ground_state": {"method": "r²SCAN", "program": "our DFT code", "energy_above_hull_meV_per_atom": 21, "magnetic_order": "none"}, "notes_on_the_results": {"notes": ["Within 1.5 eV of the Fermi level the density of states, per eV and atom and averaged over about 0.1 eV, is highest (0.44) at −0.90 eV. Within 1.5 eV of the Fermi level it is lowest (0.13) at +1.05 eV."]}, "run_times": {"this_property": ["Our DFT code, r²SCAN single point with density of states (8 atoms, 500 k-points, 2,592-point k-mesh for the density of states): 54 s on 4 vCPUs (AMD EPYC)."]}}